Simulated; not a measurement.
{"formula": "Ba4OI6", "space_group": "P6_3mc", "property": "spin–orbit splittings at the band edges", "method": {"name": "r²SCAN with spin–orbit coupling", "program": "dft", "known_error": "In our tests on 11 semiconductors with no atom heavier than tellurium, r²SCAN's split-off energies were typically 5% under the measured ones (in Carrier and Wei, arXiv:cond-mat/0403409), while its gaps are usually too narrow, and its spin splittings have had only one test against measurement (Sakano et al., arXiv:1205.3005)."}, "notes": ["The bands, and so the gap, were made self-consistent with spin–orbit coupling, with no atom moved.", "Coordinates of k are in the reciprocal axes of the conventional cell.", "The remaining notes are on the crystal's structure and ground state.", "The gap of a halide in r²SCAN+rVV10 is typically 25 to 35% too narrow, by our tests.", "With spin–orbit coupling a gap in r²SCAN+rVV10 is usually too narrow, so it needn't be nearer the real one than the gap without."], "caution": "The crystal's structure or ground state is in some doubt; see the notes after the results.", "values": {"r²SCAN_gap_without_the_coupling_eV": 4.47, "r²SCAN_gap_with_the_coupling_eV": 4.16, "valence_top_at": "Γ", "conduction_bottom_at": "near k = (0.5, 0, 0.12)", "valence_spin_splitting_meV": 0, "valence_spin_splitting_coefficient_α_eV_Å": "under 0.05", "conduction_spin_splitting_meV": 0}, "structure": {"cell": {"a": 10.879, "c": 8.428}, "sites": [["Ba", "2b", "1/3", "2/3", 0], ["Ba", "6c", 0.2041, 0.7959, 0.393], ["O", "2b", "1/3", "2/3", 0.2989], ["I", "6c", 0.1363, 0.8637, 0.0083], ["I", "6c", 0.4679, 0.5321, 0.6966]], "relaxed_in": "r²SCAN+rVV10", "starting_structure": "a measured one from the Crystallography Open Database"}, "ground_state": {"method": "r²SCAN+rVV10", "program": "dft", "energy_above_hull_meV_per_atom": 0, "magnetic_order": "none"}, "notes_on_the_results": {"notes": ["Without the coupling, neither edge is a threefold level that lies clear of the other bands, so no split-off energy is given.", "Spins at the valence edge: the band's two branches lie within 1 meV of each other. Near Γ they have no splitting that is linear in k, or one with a coefficient under 0.05 eV Å.", "Spins at the conduction edge: the band's two branches lie within 1 meV of each other. The edge lies 0.093 Å⁻¹ from M, where time reversal makes them meet, and 8.0 meV lower than the band there. That is more than the splitting, so the edge has been moved by something else, and no linear coefficient describes it. Close to M the band's branches part by 2αk, with α of 0.05 eV Å along [0 1 0] and next to nothing across it, which doesn't count as the edge's.", "The remaining notes are on the crystal's structure and ground state.", "The ground state's band edges weren't searched for again with spin–orbit coupling, so its gap with that may be too wide."]}, "run_times": {"this_property": ["r²SCAN single point, 2 runs (22 atoms): 25 s (3×3×3 k-mesh) and 56 s (80 k-points) on 4 vCPUs (AMD EPYC).", "r²SCAN single point with band energies, 3 runs (22 atoms, 3×3×3 k-mesh): from 15 s (bands at 9 k-points) to 32 s (bands at 28 k-points) on 16 vCPUs (AMD EPYC), summing to 78 s.", "r²SCAN+SOC single point with band energies (22 atoms, 3×3×3 k-mesh, with a search for the band edges over many further k-points): 3.9 min on 16 vCPUs (AMD EPYC).", "Together these used 88 vCPU-minutes."]}}